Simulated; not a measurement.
{"fragment": "Cu(hfac)(cod)", "formula": "CuC13H13O2F6", "covered_by": "H*, 25 in the cell, or 13.7 a nm²", "abbreviations": {"cod": "1,5-cyclooctadiene, C8H12", "hfac": "hexafluoroacetylacetonate, C5HO2F6"}, "face": "θ-CuAl₂(001)", "about": "Part of a network of reactions for the thermal atomic layer deposition of CuAl2 on itself. The slab was cut from the crystal at rev-vdW-DF2's lattice (a = 6.044, c = 4.870 Å), and is 7.1 Å thick, with its lowest 55% of atoms held and Al outermost. In rev-vdW-DF2 it had the lowest surface energy of 29 endings of 9 low-index faces that aren't polar, each in its smallest cell, at chemical potentials midway between those of the film's equilibria with its two neighbouring solids. In rev-vdW-DF2's tests of this slab with Cl, CO and an adatom, a finer k-mesh than the energies' moved an energy of adsorption by up to 0.07 eV (5.8%), a wider cell (where the site was the same) by 0.02 eV (1.8%), and more held layers by 0.10 eV (8.0%), where the percentages are of those energies' mean size. The film is taken to be this form of the crystal, though it may grow in another, or be amorphous.", "method": "Plane-wave PAW DFT in our DFT code. rev-vdW-DF2 made the structures and vibrations, from starts that learned potentials proposed, and r²SCAN+rVV10, optB88-vdW and RPBE are single points on those structures. optB88-vdW is close kin to rev-vdW-DF2, so their agreement shows little. RPBE has no dispersion, so it binds large fragments too weakly, to the slab and to each other. A star marks what is adsorbed. Energies are electronic, with no zero-point energy unless they say so. PET-MAD ran with D3 dispersion. The slab is Al80Cu30, with its lowest 60 atoms held, in a cell of 1.83 nm² by 27.5 Å, with a dipole correction. Its k-mesh is 2×2 shifted for structures and 3×3 for energies, which are extrapolated from a Gaussian smearing of 0.2 eV. Each energy had a search for lower electronic states. rev-vdW-DF2's also tested for a magnet, and the other methods have spin only where it found one. In a bond or a structure the slab's atoms are marked (s) and the layer's (l), and z is from the slab's highest atom under the layer alone. Atoms count as bonded within 1.22 times the sum of their covalent radii plus 0.1 Å, and hollows of different stacking aren't told apart. Wavenumbers are with the slab held still, so by the reduced mass the stretch of a bond to one of its atoms is too low, by up to about half where that atom is much the lighter. The layer is held still too, so the stretch of a heavy atom's bond to one of its light atoms can be several times too low. The layer's copies are spectators, and whatever the equation names is added to them. Every structure has that same count, which stay whole on the slab but are arranged anew, and its energy is taken against the layer alone, as its own search arranged it, which needn't be the lowest way. What is added can squeeze the spectators into the rest of a small cell, which can cost more than on a wide face at this coverage. Only a metal atom that is added, bare or in a complex, may bond to spectators, and not if one of its ligands is their like. Any other bond to one counts as another species, and so as another step. Whether such a layer would form, or last at a process's temperature, isn't tested here.", "the_layer_alone_in_rev-vdW-DF2": {"copies_by_their_bonds": {"H to 2 Al": 12, "H to 1 Al": 11, "H to 1 Al and 1 Cu": 2}, "copies_under_a_slab_atom": 1, "it_rebuilds_the_face": "It moves atoms of the slab by up to about 1.4 Å."}, "known_errors": ["Against 9 binding energies of H, O and small molecules on Ru, Rh and Ir, derived from measurements, the mean absolute error was 0.33 eV (29% of the mean size) in rev-vdW-DF2, 0.49 (43%) in r²SCAN+rVV10, 0.33 (29%) in optB88-vdW and 0.29 (25%) in RPBE. In rev-vdW-DF2, all of them were too strong. RPBE's error is mostly that of NH₃ and two alkanes, which it binds too weakly or not at all. In rev-vdW-DF2, 7 differences between them of over 0.2 eV (0.61 on average) were 25% off, and 100% had the right sign. So rev-vdW-DF2 missed our pass mark (0.2 eV and 25%, with differences under 50% off and 85% right in sign). Trends between faces are barely tested. No measured case had a halogen, a precursor or a large ligand, or was on Mo or a compound.", "In all 26 whole reactions that were checked against tabulated enthalpies (of metal halides, carbonyls and RuO₄), all four methods put the way from the gaseous precursor to the film too far uphill, by a mean 1.6 to 1.9 eV a molecule (47% to 57% of the mean size). Their spread doesn't show this error, and how it's shared among the steps is unknown.", "That check is of clean faces. Among spectators only two values were checked, water's binding among O on Ru and CO's barrier to burning among O on Rh (with 0.44 of a layer, against the measured 0.5), and the mean absolute error was 0.18 eV (20% of the mean size) in rev-vdW-DF2, 0.33 (37%) in r²SCAN+rVV10, 0.18 (21%) in optB88-vdW and 0.27 (30%) in RPBE. These are too few for a pass.", "A lower arrangement may exist. A fragment that is no step's reactant has seldom had such a start.", "Of 161 random states and tops on covered faces, a search twice as long from another seed found one lower by over 0.1 eV for 29 (18%), by 1.12 eV at most, and only a higher one for 25. It found one for 1 of the 2 that had none.", "In 14 random cases with no spin in the narrower cells, VASP's r²SCAN+rVV10 gave the saddles' heights over their two ends within 0.008 eV of this program's on average (1.0% of their mean size), and 0.04 eV at worst."], "search": "The learned potential PET-MAD relaxed 112 starts, and then 96 changes to the lowest. The starts brought the free molecule down onto the layer or into a hole in it, or took its poses from the clean face, so a lower form may lie behind a barrier. One more had DFT's state on the clean face, held while the spectators settled. Some were set aside, as it broke up (17 starts); two spectators came within bonding distance (1 start); one of the slab's atoms left its site (1 start). Another learned potential relaxed the lowest again. DFT relaxed 7 of the proposed structures. The given state is from one that was taken from the path of a step.", "reaction": "Cu(hfac)(cod)(g) → Cu(hfac)(cod)*", "its_energy_eV": {"covered": {"rev-vdW-DF2": -3.09, "r²SCAN+rVV10": -3.49, "optB88-vdW": -3.49, "RPBE": -0.49, "range": "3.00 eV, 114% of their mean size (0.40 eV without RPBE)", "signs": "agree"}, "clean": {"rev-vdW-DF2": -3.12, "r²SCAN+rVV10": -3.27, "optB88-vdW": -3.44, "RPBE": -0.78}}, "rise_from_the_clean_face_eV": {"rev-vdW-DF2": 0.03, "r²SCAN+rVV10": -0.22, "optB88-vdW": -0.05, "RPBE": 0.29, "range": "0.51 eV, 346% of their mean size (0.25 eV without RPBE)", "signs": "differ, but only by RPBE's"}, "in_rev-vdW-DF2": {"bonded": "Cu to 1 Al; O to 1 Al (×2); C to 1 Al; Cu to a spectator's H", "bonded_on_the_clean_face": "Cu to 1 Al; O to 1 Al; C to 1 Al; O to 2 Al", "bonds_to_the_slab_Å": {"Cu1–Al(s)": [3.0], "O22–Al(s)": [1.82], "C23–Al(s)": [2.13], "O27–Al(s)": [1.76]}, "own_bonds_Å": {"Cu1–C2": 2.16, "Cu1–C4": 2.18, "C2–C4": 1.37, "C4–C6": 1.51, "C6–C9": 1.55, "Cu1–C12": 2.21, "C9–C12": 1.51, "Cu1–C14": 2.28, "C12–C14": 1.37, "C14–C16": 1.51, "C2–C19": 1.51, "C16–C19": 1.55, "Cu1–O22": 2.07, "O22–C23": 1.45, "C23–C24": 1.49, "C24–C26": 1.35, "C26–O27": 1.34, "C26–C28": 1.51, "C28–F29": 1.38, "C28–F30": 1.35, "C28–F31": 1.36, "C23–C32": 1.52, "C32–F33": 1.36, "C32–F34": 1.36, "C32–F35": 1.37}, "bader_charge_e": "not given, as its basins were doubtful", "work_function_eV": {"the_layer_alone": 5.19, "with_it": 4.34}, "to_the_nearest_spectators_Å": ["Cu1–H(l) 1.64", "H3–H(l) 1.97", "H10–H(l) 2.04"], "structure_Å": "Cu1 0.00 0.00 1.86; C2 -1.15 -1.59 2.75; H3 -1.05 -2.38 2.00; C4 -2.02 -0.56 2.48; H5 -2.54 -0.60 1.51; C6 -2.51 0.47 3.47; H7 -2.63 -0.02 4.45; H8 -3.51 0.80 3.17; C9 -1.61 1.73 3.60; H10 -1.90 2.45 2.82; H11 -1.83 2.23 4.56; C12 -0.13 1.49 3.48; H13 0.45 2.31 3.03; C14 0.57 0.45 4.02; H15 1.66 0.46 3.93; C16 -0.03 -0.65 4.87; H17 0.73 -0.97 5.60; H18 -0.87 -0.24 5.45; C19 -0.48 -1.89 4.07; H20 0.40 -2.52 3.86; H21 -1.15 -2.51 4.69; O22 1.59 -1.06 1.04; C23 3.01 -0.96 1.29; C24 3.52 0.23 2.04; H25 4.31 0.01 2.76; C26 3.22 1.54 1.88; O27 2.31 2.08 1.07; C28 3.95 2.59 2.69; F29 4.69 3.40 1.85; F30 4.81 2.08 3.60; F31 3.09 3.41 3.34; C32 3.37 -2.20 2.09; F33 2.90 -3.35 1.52; F34 4.72 -2.35 2.22; F35 2.86 -2.18 3.36; Al(s) -0.92 1.04 -0.81; Al(s) 1.16 -1.19 -0.73; Al(s) 4.06 -0.83 -0.56; Al(s) 2.07 2.03 -0.67; H(l) -0.19 1.18 0.72; H(l) -1.84 -3.41 0.51; H(l) -2.17 3.71 1.24"}, "notes": ["Cu(hfac)(cod)* is bound differently on the clean face (Cu to 1 Al; O to 1 Al; C to 1 Al; O to 2 Al), so the two faces' values are of unlike states."], "doubts": ["Some of these results are doubtful; see the notes after them."], "notes_on_the_results": {"doubts": ["Cu(hfac)(cod)*, with the layer, moves an atom of the slab by about 1.35 Å, so it doesn't simply lie on the face as that was cut.", "In rev-vdW-DF2 1 of 7 starts of Cu(hfac)(cod)* didn't stay as they were. The lowest of those became Cu(cod)* + hfac*, 0.52 eV above the given state, which may be short-lived.", "On PET-MAD 17 of 112 starts of Cu(hfac)(cod)* broke up, so it may split where it reaches the slab, as most of those starts put it in a ready hole in the layer. Its state is only the lowest that stayed whole.", "In rev-vdW-DF2 4 of 5 starts of Cu(hfac)(cod)* on the clean face didn't stay as they were. The lowest of those became Cu(cod)* + hfac*, 0.62 eV below the given state, which may be short-lived.", "On PET-MAD 19 of 112 starts of Cu(hfac)(cod)* on the clean face broke up, so it may split as it lands. Its state is only the lowest that stayed whole."]}, "run_times": ["a search for a fragment's layers with the learned potential PET-MAD (153 atoms): 3,264 s on 16 vCPUs (AMD EPYC).", "anneals by molecular dynamics, and relaxations with a learned potential, and not DFT (135 atoms): 103 s on one shared H100.", "relaxations with a learned potential, and not DFT, 2 runs (135 to 170 atoms): 2 s each on one shared H100.", "rev-vdW-DF2 relaxation of a slab in our DFT code, 12 runs (135 to 170 atoms): 84 to 719 s each on 16 vCPUs (AMD EPYC, Intel Xeon).", "rev-vdW-DF2 single point on a slab in our DFT code, with a search for lower electronic states, 6 runs (135 to 170 atoms): 34 to 320 s each on 16 vCPUs (AMD EPYC, Intel Xeon).", "a search for a fragment's poses with the learned potential PET-MAD (145 atoms): 3,083 s on 16 vCPUs (AMD EPYC).", "a search for a fragment's poses among spectators with the learned potential PET-MAD (170 atoms): 3,930 s on 16 vCPUs (AMD EPYC).", "a search for spectators' places around a held fragment with the learned potential PET-MAD (170 atoms): 709 s on 16 vCPUs (Intel Xeon).", "r²SCAN+rVV10 single point on a slab in our DFT code, with a search for lower electronic states, 4 runs (135 to 170 atoms): 271 to 907 s each on 16 vCPUs (AMD EPYC, Intel Xeon).", "optB88-vdW single point on a slab in our DFT code, with a search for lower electronic states, 4 runs (135 to 170 atoms): 132 to 224 s each on 16 vCPUs (AMD EPYC, Intel Xeon).", "RPBE single point on a slab in our DFT code, with a search for lower electronic states, 4 runs (135 to 170 atoms): 71 to 190 s each on 16 vCPUs (AMD EPYC, Intel Xeon).", "rev-vdW-DF2 force constants of an adsorbate by finite differences in our DFT code, 6 runs (170 atoms): 789 to 2,268 s each on 16 vCPUs (AMD EPYC, Intel Xeon).", "rev-vdW-DF2 relaxation with a molecule's height held in our DFT code, with the learned potential PET-MAD choosing the steps, 2 runs (170 atoms): 498 to 769 s each on 16 vCPUs (AMD EPYC, Intel Xeon).", "a run of our DFT code that needed more memory (170 atoms): 471 s on 16 vCPUs (Intel Xeon).", "rev-vdW-DF2 single point on a slab in our DFT code, with a search for lower electronic states (170 atoms): 346 s on 32 vCPUs (AMD EPYC)."]}